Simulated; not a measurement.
{"formula": "Nb6RuPd", "space_group": "Pm-3", "property": "plasma frequency and Fermi velocity", "method": {"name": "r²SCAN", "program": "The DFT code and BoltzTraP2 26.3.1", "known_error": "In our tests on 28 metals, its plasma frequencies missed the measured ones by 13% in the median and were mostly too high, most of all in the magnets Fe and FeSn, at 1.7 and 2.6 times the measured."}, "notes": ["BoltzTraP2 interpolated the bands from 1482 irreducible k-points. The sums over the Fermi surface are at 300 K, without spin–orbit coupling. The plasma frequency is Drude's, unscreened. All electrons are taken to have one mean free path λ, which isn't calculated. Correlations that make electrons heavier are left out."], "structure": {"cell": {"a": 5.159}, "sites": [["Nb", "6f", 0.2471, 0, 0.5], ["Ru", "1a", 0, 0, 0], ["Pd", "1b", 0.5, 0.5, 0.5]], "relaxed_in": "r²SCAN", "starting_structure": "a calculated one, made by putting other elements into a structure from the Materials Project or the Crystallography Open Database and relaxing it with the learned potential PET-OMat"}, "values": {"plasma_frequency_eV": 3.61, "rms_fermi_velocity_1e5_m_per_s": 3.55, "resistivity_times_mean_free_path_1e-16_ohm_m2": 15.2}, "ground_state": {"method": "r²SCAN", "program": "dft", "energy_above_hull_meV_per_atom": 15, "magnetic_order": "none"}, "notes_on_the_results": {"notes": ["On their own k-mesh, these sums have 0.68 states per eV and atom at the Fermi level."]}, "run_times": {"this_property": ["r²SCAN single point with band energies, 2 runs (8 atoms, 432 k-points): 9 s (bands at 45 k-points) and 12 s (bands at 90 k-points) on 4 vCPUs (AMD EPYC).", "r²SCAN single point with band energies, 8 runs (8 atoms, 432 k-points): from 10 s (bands at 238 k-points) to 15 s (bands at 320 k-points) on 16 vCPUs (AMD EPYC), summing to 1.7 min.", "BoltzTraP2, band interpolation and Boltzmann transport, 5 runs (8 atoms, 7 bands): from 3 s (45 irreducible k-points) to 21 s (1,482 irreducible k-points) on 4 vCPUs (Intel Xeon), summing to 42 s.", "Together these used 31 vCPU-minutes."]}}